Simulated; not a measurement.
{"material": "amorphous SiO₂/largely crystalline HfO₂ with an oxide layer of 50% Sn and 50% W, at 10.9×10¹⁴ cations/cm²", "family": "thinner and thicker dipole layers between amorphous silica and largely crystalline hafnia", "design": {"dopant": "W", "codopant": "Sn", "share": 50, "cations": 12}, "added_cations_1e14_per_cm2": {"Sn": 5.44, "W": 5.44}, "method": "Learned potentials made this structure. NEP89 quenched the two films, and PET-MAD relaxed them, and then, with every mass set to 25 u, melted the middle of the stack at 5000 K, held it at 3200 K for 4.5 ps, cooled it to 1400 K in 9 ps and then to 100 K, and relaxed it. r²SCAN at 500 eV (PAW, Γ point, dipole correction) then relaxed it for up to 12 steps, towards 0.12 eV/Å. Atoms tagged 0 stayed where the potentials put them, and those tagged 2 moved as one body. The undoped stacks' and crystalline oxides' values were calculated beforehand in the DFT code, with the same PAW files. A threshold shift is the vacuum step of a blank, which is the same stack with a layer of HfO₂, less this stack's. The blank's layer has as many cations as this one. What HSE06 adds to the blank is taken from a blank with eight. No cell was tested for whether bonds still join the silica to the hafnia.", "check_against_measurements": "At this dose the method failed its check. With La, Al and Y, mean shifts from the blank were 0.37 V off, where predicting no shift gives 0.29, though the three came out in the measured order. From the stack with no layer, which wasn't the check's zero, they were 0.20 V off. The measured values were interpolated or scaled from other doses, and the other elements and quantities are unchecked at this one. No measured shift was compared for Sn. No measured shift was compared for W.", "limits": "There is no silicon channel, gate metal or fixed charge, and the layer was put at the interface by hand. The potentials have no explicit long-range electrostatics. PET-MAD's energies favour large dipoles more than r²SCAN's do, so it probably exaggerates differences between layers. The slab's free faces can set its gap. The melt's height is fixed by an assumed volume for each oxide, which the added thickness mostly repeats.", "note": "This is one small glass. Its step scatters from glass to glass by 0.6 to 1.2 V, depending on the layer, so only the mean of many is a prediction. A state's shares are as the DFT code divides it among the atoms, and another division would give other shares.", "zero_of_the_shifts": "The blank only adds HfO₂ to HfO₂, which should shift nothing, yet its vacuum step lies 0.41 ± 0.05 V from that of the stack with no layer, for an unknown cause. So the zero of these shifts is unsure by about that much, and those from the blank were mostly more negative than the measured ones.", "threshold_shift_of_all_cells_V": {"mean": -0.424, "standard_error": 0.084, "cells": 115, "mean_from_the_stack_with_no_layer": -0.031}, "r2SCAN": {"vacuum_step_hafnia_less_silica_eV": -2.607, "slab_gap_eV": 2.976, "highest_filled_state_shares": {"Si": 0.03, "O": 0.96, "Hf": 0.0, "Sn": 0.0, "W": 0.0}, "lowest_empty_state_shares": {"Si": 0.0, "O": 0.39, "Hf": 0.03, "Sn": 0.03, "W": 0.55}, "threshold_shift_V": 0.462, "largest_force_left_eV_per_angstrom": 0.084, "dopants": {"Sn": {"effective_coordination_number": 5.15, "oxygen_bond_angstrom": 2.026, "share_of_its_oxygens_on_Si": 0.21, "share_of_its_oxygens_on_Hf": 0.52}, "W": {"effective_coordination_number": 4.68, "oxygen_bond_angstrom": 1.836, "share_of_its_oxygens_on_Si": 0.07, "share_of_its_oxygens_on_Hf": 0.54}}, "Si_O_Si_bridges": 44, "oxygens_on_one_Si": 8, "O_O_bonds": 0}, "structure_from_the_learned_potentials": {"cell_angstrom": [10.5, 10.5, 32.0], "elements": "Si O O Si O O Si O O O O O O O O O O O Si Si O Si O O O O Si Si O O Si O O Si Si O Si O Si Si O O O O Si Si O O O O O O O Si Si O O O Si Si Si O O Si O O O Si O O O Si O Hf Hf O Hf O O O Hf O O Hf O O O O O O Hf Hf Hf O O O O Hf O Hf Hf O O Hf Hf O O Hf O Hf Hf O Hf O Hf O Hf O O O O O Hf O O Hf O O O Hf O O O O O O O O O O O Hf O Hf O Sn O O O O O O O O W O O O O Sn W Sn O O O W O O O O W O O Sn W O O W Sn O O O Sn O O O", "tags": "110110010111001001101111011001000100010100000111100100100011011010001010111222122112212221121211222211121221122221121111221122121121211221221112111111111111111111111111111111111111111111", "positions_angstrom": [[3.918, 0.543, 11.595], [3.563, 6.608, 9.929], [6.627, 9.704, 5.539], [8.737, 0.296, 10.62], [5.892, 6.29, 11.354], [6.718, 4.893, 7.733], [4.509, 2.993, 8.446], [5.881, 2.949, 9.326], [7.6, 8.615, 7.83], [2.738, 3.287, 19.221], [5.294, 3.108, 15.279], [7.441, 10.111, 9.9], [5.556, 5.339, 5.395], [1.045, 4.351, 6.056], [4.073, 10.242, 10.152], [8.348, 3.036, 8.396], [1.243, 9.675, 5.67], [7.671, 4.746, 10.238], [2.441, 8.655, 11.827], [0.204, 8.68, 6.446], [3.925, 7.968, 11.912], [6.818, 0.204, 12.873], [3.25, 2.004, 11.785], [1.792, 8.697, 10.317], [4.457, 6.346, 7.515], [8.155, 0.711, 12.08], [4.779, 7.284, 10.739], [7.862, 9.688, 6.615], [9.864, 2.401, 6.359], [8.327, 6.249, 12.391], [4.021, 10.445, 8.555], [7.293, 3.114, 5.948], [2.915, 6.08, 5.422], [0.483, 2.075, 9.671], [3.371, 5.82, 8.578], [4.822, 3.277, 6.866], [7.117, 3.914, 8.976], [9.878, 9.628, 10.515], [1.555, 5.878, 6.312], [7.49, 6.15, 11.019], [3.652, 4.265, 8.995], [3.831, 10.454, 5.435], [1.917, 5.953, 7.893], [3.85, 1.557, 8.645], [6.113, 4.17, 6.394], [1.823, 2.57, 12.403], [5.599, 8.227, 9.691], [9.336, 8.411, 14.685], [5.417, 0.616, 12.176], [1.891, 1.73, 6.288], [5.171, 9.845, 7.574], [0.918, 2.745, 11.057], [8.015, 0.734, 7.104], [0.844, 2.901, 6.792], [5.824, 1.559, 15.435], [9.223, 9.119, 5.938], [2.683, 10.059, 7.72], [0.941, 3.118, 8.406], [0.68, 9.566, 9.523], [7.149, 8.599, 9.377], [2.395, 0.167, 6.233], [6.87, 9.098, 12.95], [6.824, 0.954, 14.326], [8.362, 2.306, 6.925], [1.176, 0.626, 9.4], [4.749, 7.971, 5.516], [0.517, 7.113, 6.054], [4.431, 6.442, 5.901], [7.971, 7.393, 10.081], [0.293, 8.938, 8.053], [9.431, 1.596, 9.952], [5.069, 9.499, 5.974], [5.194, 5.512, 20.921], [3.928, 3.734, 20.699], [6.43, 9.098, 22.46], [3.664, 9.062, 24.785], [4.781, 7.314, 25.074], [6.146, 0.311, 26.546], [5.49, 3.96, 19.062], [3.662, 5.568, 24.786], [4.779, 0.313, 25.071], [4.588, 7.339, 19.309], [7.398, 9.437, 16.99], [7.445, 9.056, 26.175], [3.664, 2.065, 24.784], [7.559, 7.221, 22.586], [8.914, 5.56, 24.786], [6.19, 2.057, 24.588], [8.589, 0.307, 26.597], [0.267, 2.642, 17.604], [1.207, 9.038, 22.463], [2.196, 9.061, 26.179], [4.716, 6.578, 15.443], [3.34, 3.815, 26.598], [2.648, 5.395, 21.137], [7.696, 4.176, 22.214], [8.589, 3.805, 26.596], [4.778, 3.816, 25.072], [8.594, 7.309, 26.603], [7.441, 2.056, 26.172], [5.967, 6.025, 19.03], [5.255, 9.516, 20.816], [1.147, 7.887, 16.575], [2.193, 2.063, 26.174], [9.305, 3.694, 20.94], [0.897, 3.814, 26.548], [8.915, 9.056, 24.785], [1.583, 1.77, 18.778], [10.246, 5.53, 17.089], [10.033, 7.308, 25.077], [10.029, 3.808, 25.072], [0.944, 9.052, 24.595], [7.444, 5.558, 26.175], [2.379, 0.36, 22.535], [8.976, 7.384, 21.121], [3.345, 7.316, 26.605], [3.663, 7.14, 21.071], [7.7, 6.507, 19.841], [5.018, 1.89, 21.182], [0.946, 10.258, 18.858], [6.192, 9.055, 24.591], [6.152, 7.309, 26.548], [1.062, 5.655, 22.446], [7.474, 0.357, 22.707], [6.147, 3.812, 26.546], [2.193, 5.564, 26.178], [3.156, 0.83, 19.85], [0.94, 2.057, 24.59], [4.918, 0.104, 23.01], [1.162, 2.015, 22.515], [6.191, 5.559, 24.59], [4.991, 7.349, 22.791], [0.942, 5.557, 24.592], [10.48, 3.765, 22.845], [5.212, 3.847, 22.942], [3.339, 0.315, 26.596], [8.913, 2.056, 24.782], [10.255, 7.304, 22.938], [0.902, 7.308, 26.553], [0.898, 0.313, 26.547], [9.093, 3.838, 19.043], [8.99, 0.235, 21.17], [10.34, 9.001, 20.989], [10.029, 0.308, 25.073], [1.107, 1.684, 13.583], [7.852, 7.602, 13.733], [1.374, 7.961, 12.78], [2.837, 5.942, 16.106], [1.747, 7.399, 19.44], [2.988, 9.276, 17.7], [2.817, 10.136, 12.362], [2.227, 7.296, 22.695], [0.252, 2.033, 20.65], [7.657, 4.474, 16.978], [9.42, 4.047, 17.185], [4.459, 0.614, 15.398], [2.074, 4.049, 12.984], [9.766, 8.448, 18.191], [4.085, 8.5, 15.457], [6.34, 5.606, 22.568], [3.938, 0.168, 21.306], [6.575, 2.251, 22.477], [0.753, 5.957, 14.433], [9.612, 3.205, 15.519], [5.363, 5.628, 17.089], [2.272, 4.981, 14.646], [2.676, 3.086, 22.134], [2.013, 3.47, 15.574], [3.922, 5.55, 13.938], [2.16, 1.05, 16.783], [1.239, 8.559, 18.256], [10.145, 5.626, 20.999], [8.715, 0.42, 19.062], [0.706, 7.952, 14.606], [3.162, 9.981, 16.008], [8.09, 2.067, 21.099], [6.549, 6.79, 14.846], [8.918, 9.976, 17.557], [0.659, 1.911, 15.537], [6.436, 1.648, 16.95], [10.279, 0.313, 22.876], [2.862, 9.048, 21.14], [5.875, 3.601, 17.141], [1.776, 9.766, 14.911], [7.838, 9.113, 20.963], [9.858, 0.36, 16.277]]}, "structure_after_r2SCAN": {"cell_angstrom": [10.5, 10.5, 32.0], "elements": "Si O O Si O O Si O O O O O O O O O O O Si Si O Si O O O O Si Si O O Si O O Si Si O Si O Si Si O O O O Si Si O O O O O O O Si Si O O O Si Si Si O O Si O O O Si O O O Si O Hf Hf O Hf O O O Hf O O Hf O O O O O O Hf Hf Hf O O O O Hf O Hf Hf O O Hf Hf O O Hf O Hf Hf O Hf O Hf O Hf O O O O O Hf O O Hf O O O Hf O O O O O O O O O O O Hf O Hf O Sn O O O O O O O O W O O O O Sn W Sn O O O W O O O O W O O Sn W O O W Sn O O O Sn O O O", "tags": "110110010111001001101111011001000100010100000111100100100011011010001010111222122112212221121211222211121221122221121111221122121121211221221112111111111111111111111111111111111111111111", "positions_angstrom": [[4.048, 0.486, 11.582], [3.621, 6.586, 9.939], [6.627, 9.704, 5.539], [8.819, 0.283, 10.618], [5.971, 6.292, 11.386], [6.718, 4.893, 7.733], [4.509, 2.993, 8.446], [5.878, 2.958, 9.332], [7.6, 8.615, 7.83], [3.022, 3.124, 19.134], [5.46, 2.953, 15.306], [7.517, 10.094, 9.917], [5.556, 5.339, 5.395], [1.045, 4.351, 6.056], [4.183, 10.219, 10.137], [8.348, 3.036, 8.396], [1.243, 9.675, 5.67], [7.7, 4.737, 10.232], [2.512, 8.644, 11.765], [0.204, 8.68, 6.446], [3.987, 7.947, 11.909], [6.957, 0.117, 12.88], [3.43, 1.97, 11.719], [1.878, 8.703, 10.255], [4.457, 6.346, 7.515], [8.263, 0.676, 12.092], [4.846, 7.255, 10.74], [7.862, 9.688, 6.615], [9.864, 2.401, 6.359], [8.439, 6.197, 12.372], [4.021, 10.445, 8.555], [7.293, 3.114, 5.948], [2.915, 6.08, 5.422], [0.538, 2.074, 9.662], [3.371, 5.82, 8.578], [4.822, 3.277, 6.866], [7.117, 3.914, 8.976], [9.962, 9.622, 10.532], [1.555, 5.878, 6.312], [7.56, 6.139, 11.015], [3.652, 4.265, 8.995], [3.831, 10.454, 5.435], [1.917, 5.953, 7.893], [3.85, 1.557, 8.645], [6.113, 4.17, 6.394], [2.003, 2.522, 12.326], [5.659, 8.2, 9.699], [9.578, 8.25, 14.741], [5.525, 0.492, 12.227], [1.891, 1.73, 6.288], [5.171, 9.845, 7.574], [1.055, 2.732, 11.028], [8.015, 0.734, 7.104], [0.844, 2.901, 6.792], [5.99, 1.405, 15.449], [9.223, 9.119, 5.938], [2.683, 10.059, 7.72], [0.941, 3.118, 8.406], [0.732, 9.565, 9.5], [7.202, 8.587, 9.385], [2.395, 0.167, 6.233], [7.053, 9.01, 12.956], [6.996, 0.832, 14.346], [8.362, 2.306, 6.925], [1.218, 0.624, 9.383], [4.749, 7.971, 5.516], [0.517, 7.113, 6.054], [4.431, 6.442, 5.901], [8.039, 7.389, 10.09], [0.293, 8.938, 8.053], [9.489, 1.606, 9.969], [5.069, 9.499, 5.974], [5.436, 5.353, 20.88], [4.186, 3.565, 20.622], [6.687, 8.927, 22.387], [3.937, 8.881, 24.714], [5.054, 7.132, 25.002], [6.419, 0.13, 26.475], [5.782, 3.793, 19.059], [3.935, 5.386, 24.714], [5.052, 0.131, 25.0], [4.874, 7.205, 19.274], [7.681, 9.31, 16.885], [7.718, 8.875, 26.103], [3.937, 1.884, 24.712], [7.817, 7.036, 22.52], [9.187, 5.378, 24.714], [6.463, 1.876, 24.516], [8.862, 0.125, 26.525], [0.537, 2.536, 17.551], [1.48, 8.869, 22.388], [2.469, 8.88, 26.107], [5.008, 6.412, 15.439], [3.613, 3.633, 26.526], [2.897, 5.209, 21.055], [7.95, 3.995, 22.139], [8.862, 3.624, 26.524], [5.052, 3.634, 25.0], [8.866, 7.127, 26.531], [7.714, 1.875, 26.101], [6.235, 5.881, 19.007], [5.548, 9.404, 20.724], [1.554, 7.794, 16.511], [2.466, 1.882, 26.102], [9.569, 3.518, 20.819], [1.17, 3.632, 26.476], [9.188, 8.875, 24.714], [1.848, 1.624, 18.684], [10.458, 5.444, 17.018], [10.306, 7.127, 25.006], [10.302, 3.627, 25.001], [1.217, 8.87, 24.523], [7.717, 5.376, 26.103], [2.632, 0.202, 22.456], [9.259, 7.202, 21.071], [3.618, 7.134, 26.533], [3.901, 6.96, 20.994], [7.976, 6.34, 19.794], [5.279, 1.729, 21.145], [1.218, 10.104, 18.845], [6.465, 8.873, 24.519], [6.425, 7.127, 26.476], [1.324, 5.462, 22.374], [7.72, 0.21, 22.615], [6.42, 3.63, 26.474], [2.466, 5.382, 26.106], [3.419, 0.677, 19.799], [1.213, 1.875, 24.518], [5.165, -0.098, 22.95], [1.409, 1.848, 22.439], [6.464, 5.377, 24.518], [5.258, 7.188, 22.726], [1.214, 5.376, 24.52], [10.729, 3.588, 22.784], [5.48, 3.676, 22.882], [3.612, 0.133, 26.525], [9.186, 1.874, 24.71], [10.516, 7.117, 22.873], [1.175, 7.126, 26.481], [1.171, 0.132, 26.476], [9.32, 3.697, 18.943], [9.248, 0.067, 21.075], [10.626, 8.808, 20.91], [10.302, 0.126, 25.001], [1.3, 1.601, 13.486], [8.072, 7.547, 13.732], [1.41, 7.939, 12.683], [3.196, 5.692, 16.143], [2.057, 7.24, 19.391], [3.297, 9.181, 17.721], [2.895, 10.116, 12.317], [2.474, 7.11, 22.615], [0.508, 1.895, 20.565], [7.926, 4.202, 16.8], [9.698, 3.922, 17.081], [4.654, 0.427, 15.387], [2.292, 3.98, 12.948], [10.081, 8.294, 18.04], [4.259, 8.293, 15.426], [6.603, 5.432, 22.503], [4.21, 0.011, 21.24], [6.854, 2.101, 22.396], [1.128, 5.877, 14.446], [9.978, 3.121, 15.416], [5.704, 5.464, 17.084], [2.601, 4.828, 14.626], [2.925, 2.914, 22.068], [2.359, 3.276, 15.506], [4.231, 5.423, 13.911], [2.373, 0.876, 16.738], [1.545, 8.423, 18.22], [10.414, 5.442, 20.93], [9.013, 0.227, 18.976], [0.958, 7.857, 14.562], [3.377, 9.784, 15.974], [8.345, 1.897, 20.995], [6.852, 6.734, 14.934], [9.21, 9.823, 17.44], [0.962, 1.778, 15.442], [6.596, 1.469, 16.965], [10.536, 0.135, 22.793], [3.155, 8.878, 21.104], [6.128, 3.434, 17.135], [2.008, 9.678, 14.826], [8.123, 8.934, 20.93], [10.138, 0.252, 16.184]]}, "run_times": ["melt and quench of 2 cells with the learned potential PET-MAD, 64 runs (186 atoms): 2,515 to 9,291 s each on 4 vCPUs (AMD EPYC, Intel Xeon).", "r²SCAN relaxation, 127 runs (186 atoms): 167 to 864 s each on 16 vCPUs (AMD EPYC, Intel Xeon).", "HSE06 single point, 4 runs (186 atoms): 613 to 890 s each on 16 vCPUs (AMD EPYC)."]}